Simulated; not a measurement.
{"formula": "CaAu3In3", "space_group": "Pmmn", "property": "relaxed structure and formation energy", "method": {"name": "r²SCAN", "program": "our DFT code", "known_error": "On alloys and other crystals with few anions or none in our tests, it missed measured formation enthalpies by 0.05 eV per atom and volumes by 1.5% on average. Its competing phases and elements may have used any of our builds. Put on one zero, their energies agreed within 0.13 meV per atom in nine of ten, but about one magnetic run in fifty ended in another state."}, "notes": ["A learned potential took the relaxation's first steps, and DFT finished it. No distortion of lower symmetry was looked for, except any that an order of spins or orbitals brings, so the crystal may be unstable against one.", "The values with spin–orbit coupling rest on a further run, with no atom moved. All the others leave it out. In our tests on six compounds, our DFT code and VASP differed by 0.01 eV per atom on average in the coupling's effect on the formation energy.", "The hull is built from a list of measured and predicted phases of these elements, in the same method. Most of those were relaxed by a learned potential and then loosely by DFT, which in a few left the potential's cell as it was.", "In our tests the cohesive energies of 22 transition metals missed by 0.4 eV per atom on average, and a compound carries its elements' errors in proportion.", "The states at the Fermi level are averaged over about 0.1 eV.", "A label such as Au1 counts that element's sites, in the structure's order.", "The formation energy is relative to fcc Ca, fcc Au and tetragonal In.", "Our list of phases has no other structure of this formula, so none was compared."], "structure": {"origin_choice": 2, "cell": {"a": 4.5, "b": 7.743, "c": 9.19}, "sites": [["Ca", "2a", 0.25, 0.25, 0.2142], ["Au", "2b", 0.25, 0.75, 0.4493], ["Au", "4e", 0.25, 0.0113, 0.9079], ["In", "2b", 0.25, 0.75, 0.1333], ["In", "4e", 0.25, 0.048, 0.616]], "relaxed_in": "r²SCAN", "before_relaxation": {"source": "a calculated one, made by putting other elements into a structure from the Materials Project or the Crystallography Open Database and relaxing it with the learned potential PET-OMat", "space_group": "Pmmn", "origin_choice": 2, "cell": {"a": 4.502, "b": 7.897, "c": 9.366}, "sites": [["Ca", "2a", 0.25, 0.25, 0.2032], ["Au", "2b", 0.25, 0.75, 0.4534], ["Au", "4e", 0.25, 0.0078, 0.9064], ["In", "2b", 0.25, 0.75, 0.1365], ["In", "4e", 0.25, 0.0461, 0.6173]]}}, "values": {"formation_energy_eV_per_atom": -0.514, "energy_above_hull_meV_per_atom": 9, "cohesive_energy_eV_per_atom": 3.31, "band_gap_eV": 0.0, "states_at_fermi_level_per_eV_per_atom": 0.32, "unenhanced_sommerfeld_coefficient_mJ_per_K2_per_mol_of_atoms": 0.75, "density_g_per_cm3": 10.12, "volume_Å3_per_atom": 22.87, "magnetic_order": "none", "formation_energy_with_spin_orbit_eV_per_atom": -0.526, "band_gap_with_spin_orbit_eV": 0.0, "states_at_fermi_level_with_spin_orbit_per_eV_per_atom": 0.32, "dimensions_of_bonding": 3, "is_polar": false, "nearest_neighbours_Å": {"Au–In": 2.7, "Ca–Au": 3.23}, "neighbours": {"Ca": "8 Au (4 at 3.23, 2 at 3.37 and 2 at 3.82 Å) and 10 In at 3.58 to 4.01 Å", "Au1": "7 In (2 at 2.77, 4 at 2.81 and 1 at 2.90 Å) and 2 Ca at 3.82 Å", "Au2": "4 In (1 at 2.70, 1 at 2.90 and 2 at 2.94 Å), 2 Au at 2.82 Å and 3 Ca (2 at 3.23 and 1 at 3.37 Å)", "In1": "7 Au (3 at 2.90 and 4 at 2.94 Å)", "In2": "4 Au (1 at 2.70, 1 at 2.77 and 2 at 2.81 Å), 3 In (1 at 3.13 and 2 at 3.19 Å) and 3 Ca (2 at 3.58 and 1 at 4.01 Å) [2 more In at 3.58 Å]"}, "lowest_mixture_of_other_formulas": [{"formula": "AuIn2", "space_group": "Fm-3m", "share_of_atoms": 0.379, "formation_energy_eV_per_atom": -0.312, "structure_is_from": "the Materials Project"}, {"formula": "Ca4Au10In3", "space_group": "Cmce", "share_of_atoms": 0.374, "formation_energy_eV_per_atom": -0.668, "structure_is_from": "the Materials Project"}, {"formula": "Ca2Au3In4", "space_group": "Pnma", "share_of_atoms": 0.247, "formation_energy_eV_per_atom": -0.626, "structure_is_from": "the Materials Project"}], "energy_above_that_mixture_meV_per_atom": 9}, "notes_on_the_results": {"notes": ["The relaxed crystal is itself among the listed phases, one built by analogy with a form of SrAu₃In₃.", "No lower state came from starting with parallel spins."]}, "run_times": {"relaxation_and_ground_state": ["The learned potential PET-MAD, first guess at the structure, which DFT may not use (14 atoms): 12 s on 4 vCPUs (AMD EPYC).", "Our DFT code, r²SCAN single point, 2 runs (14 atoms): 19 s (45 k-points, spin-polarised) and 19 s (108 k-points, light settings) on 4 vCPUs (AMD EPYC).", "Our DFT code, r²SCAN single point, 3 runs (14 atoms): from 7 s (108 k-points, spin-polarised, light settings) to 15 s (280 k-points) on 16 vCPUs (AMD EPYC), summing to 33 s.", "Our DFT code, r²SCAN relaxation, 2 runs (14 atoms): 16 s (120 k-points, 5 steps) and 24 s (280 k-points, 4 steps) on 16 vCPUs (AMD EPYC).", "Our DFT code, r²SCAN single point with band energies (14 atoms, 144 k-points, bands at 137 k-points): 23 s on 16 vCPUs (AMD EPYC).", "Our DFT code, r²SCAN single point with density of states (14 atoms, 72 k-points, 576-point k-mesh for the density of states): 19 s on 16 vCPUs (AMD EPYC).", "Our DFT code, r²SCAN+SOC single point with density of states (14 atoms, 72 k-points, 576-point k-mesh for the density of states): 58 s on 16 vCPUs (AMD EPYC).", "Together these used 49 vCPU-minutes."]}}